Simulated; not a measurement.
{"formula": "Mn2Mo3O8", "space_group": "P6_3mc", "property": "relaxed structure and formation energy", "method": {"name": "r²SCAN+U (U = 1.7 eV on Mn and 2.7 eV on Mo)", "program": "our DFT code", "known_error": "On oxides and halides with a U in our tests, it missed measured formation enthalpies by 0.03 eV per atom and volumes by 1% on average. Its competing phases and elements may have used any of our builds. Put on one zero, their energies agreed within 0.13 meV per atom in nine of ten, but about one magnetic run in fifty ended in another state."}, "notes": ["DFT took every step of the relaxation. No distortion of lower symmetry was looked for, except any that an order of spins or orbitals brings, so the crystal may be unstable against one.", "The hull is built from a list of measured and predicted phases of these elements, in the same method. Most of those were relaxed by a learned potential and then loosely by DFT, which in a few left the potential's cell as it was.", "The energies of the metals with a U, and of O₂, F₂ and Cl₂, each have a shift that is fitted to measured formation enthalpies.", "A label such as Mn1 counts that element's sites, in the structure's order.", "The formation energy is relative to Mn's fitted energy, Mo's fitted energy and O₂'s fitted energy.", "Our list of phases has no other structure of this formula, so none was compared.", "In r²SCAN+U, our DFT code puts Mo₂O₃, of which our lists have no measured sample, 0.2 eV per Mo below a mixture of Mo and MoO₂, with the metal at its fitted energy. VASP, whose U acts on other orbitals, puts it 0.1 eV above. So the energy of a reaction in which trivalent Mo changes its valence is unsure by a few tenths of an eV per Mo, which can bear on the energy above the hull.", "In our tests on oxides, the gap in r²SCAN with a U missed measured ones by 0.5 eV on average, and was about as often too wide as too narrow.", "r²SCAN+U can choose the wrong magnetic order, or give one to a crystal that really has none."], "caution": "Some of these results are doubtful; see the notes after them.", "values": {"formation_energy_eV_per_atom": -1.963, "energy_above_hull_meV_per_atom": 72, "band_gap_eV": 1.98, "gap_is_direct": true, "least_direct_gap_eV": 1.98, "density_g_per_cm3": 5.82, "volume_Å3_per_atom": 11.54, "magnetic_order": "antiferromagnetic", "kind_of_order_is_decided_in_this_method": true, "net_moment_μB_per_formula_unit": 0.0, "dimensions_of_bonding": 3, "is_polar": true, "nearest_neighbours_Å": {"Mo–O": 1.96, "Mn–O": 2.03}, "neighbours": {"Mn1": "4 O (1 at 2.03 and 3 at 2.04 Å) [MnO₄ tetrahedron, angles 100 to 118°]", "Mn2": "6 O (3 at 2.11 and 3 at 2.22 Å) [MnO₆ octahedron, angles 74 to 98°]", "Mo": "6 O at 1.96 to 2.16 Å and 2 Mo at 2.53 Å [MoO₆ octahedron, uneven bonds, angles 78 to 101°]", "O1": "3 Mo at 2.04 Å", "O2": "1 Mn at 2.03 Å and 3 Mo at 2.16 Å", "O3": "2 Mo at 1.96 Å and 1 Mn at 2.11 Å", "O4": "2 Mn at 2.04 and 2.22 Å and 2 Mo at 2.08 Å"}, "shortest_distances_of_other_pairs_Å": {"Mn–Mo": 3.31, "Mn–Mn": 3.41}, "lowest_mixture_of_other_formulas": [{"formula": "MoO2", "space_group": "P4_2/mnm", "share_of_atoms": 0.462, "formation_energy_eV_per_atom": -2.052, "structure_is_from": "the Materials Project"}, {"formula": "Mn3O4", "space_group": "I4_1/amd", "share_of_atoms": 0.269, "formation_energy_eV_per_atom": -2.061}, {"formula": "MnMo2O4", "space_group": "I4_1/amd", "share_of_atoms": 0.269, "formation_energy_eV_per_atom": -1.977, "structure_is_from": "our own calculations"}], "energy_above_that_mixture_meV_per_atom": 72, "lower_form_from_a_second_start": {"space_group": "P6_3mc", "cell": {"a": 6.228, "c": 9.633}, "sites": [["Mn", "2b", "1/3", "2/3", 0], ["Mn", "2b", "1/3", "2/3", 0.3831], ["Mo", "6c", 0.1644, 0.8356, 0.6714], ["O", "2a", 0, 0, 0.0618], ["O", "2b", "1/3", "2/3", 0.7878], ["O", "6c", 0.1663, 0.8337, 0.2616], ["O", "6c", 0.4784, 0.5216, 0.5487]]}}, "measured": ["Measured at an unlisted temperature: a = 5.800 Å and c = 10.242 Å (Abe et al., Journal of Solid State Chemistry, 2009; COD 1563739). The relaxed volume is 0.6% larger. In the measured cell, the relaxed fractional coordinates put every atom within 0.02 Å of its measured place.", "The measured magnetic order of its Mn atoms is ferrimagnetic, with the two Mn sites' moments antiparallel and cancelling, on a single crystal, at low temperature (quoted by Szaller et al., arXiv:2009.11683, 2020).", "The measured ordered moment of its Mn atoms is 4.2 μB, with the two Mn sites' moments constrained to be equal, at 2 K, by neutron diffraction, on a powder (McPhillips et al., 2024).", "The measured Curie temperature of its Mn atoms is 41 K, on a single crystal (quoted by Szaller et al., arXiv:2009.11683, 2020).", "The measured direction of the moments of its Mn atoms is along c, on a single crystal (quoted by Szaller et al., arXiv:2009.11683, 2020).", "The measured Weiss temperature is −132.5 K, from the magnetic susceptibility, on a polycrystal (McPhillips et al., 2024).", "A real order can be non-collinear, or repeat over a longer distance than any of the few arrangements that are calculated.", "An ordered moment that is measured by neutrons includes the orbital part, and in an antiferromagnet is lowered by zero-point fluctuations of the spins, while a calculated one is the spin within a sphere.", "Measured: density 5.85 g/cm³ (X-ray lattice constants).", "Measured: density 5.75 g/cm³ (pycnometry).", "Measured: volume 11.50 Å³/atom (diffraction)."], "structure": {"cell": {"a": 5.799, "c": 10.303}, "sites": [["Mn", "2b", "1/3", "2/3", 0], ["Mn", "2b", "1/3", "2/3", 0.4381], ["Mo", "6c", 0.1453, 0.8547, 0.7021], ["O", "2a", 0, 0, 0.0637], ["O", "2b", "1/3", "2/3", 0.8031], ["O", "6c", 0.1644, 0.8356, 0.3159], ["O", "6c", 0.4876, 0.5124, 0.5929]], "relaxed_in": "r²SCAN+U (U = 1.7 eV on Mn and 2.7 eV on Mo)", "before_relaxation": {"source": "a measured one from the Crystallography Open Database", "space_group": "P6_3mc", "cell": {"a": 5.8, "c": 10.242}, "sites": [["Mn", "2b", "1/3", "2/3", 0], ["Mn", "2b", "1/3", "2/3", 0.4382], ["Mo", "6c", 0.1459, 0.8541, 0.702], ["O", "2a", 0, 0, 0.0642], ["O", "2b", "1/3", "2/3", 0.8036], ["O", "6c", 0.1646, 0.8354, 0.3166], ["O", "6c", 0.4874, 0.5126, 0.5918]]}}, "notes_on_the_results": {"notes": ["Through its 4 O, Mn1 shares corners with 3 Mn (Mn–O–Mn 106°) and 9 Mo. Through its 6 O, Mn2 shares edges with 3 Mo, and corners with 3 Mn (Mn–O–Mn 106°) and 6 Mo. Through its 6 O, Mo shares edges with 1 Mn and 4 Mo, and corners with 5 Mn.", "Started from a learned potential's guess instead, DFT relaxes the crystal into another form, with space group P6_3mc and 12.45 Å³ per atom, which is 16 meV per atom lower, and which the energy above the hull doesn't count. That form is antiferromagnetic, with moments of up to 4.22 μB within atomic spheres.", "Neighbours in that form: Mn1 has 4 O (1 at 2.04 and 3 at 2.08 Å) [MnO₄, with angles of 103 and 115°]. Mn2 has 6 O (3 at 2.15 and 3 at 2.23 Å) [MnO₆ octahedron, angles 75 to 95°]. Mo has 6 O at 1.98 to 2.14 Å [MoO₆ octahedron, angles 81 to 103°]. O1 has 3 Mo at 2.06 Å. O2 has 1 Mn at 2.04 Å and 3 Mo at 2.14 Å. O3 has 2 Mo at 1.98 Å and 1 Mn at 2.15 Å. O4 has 2 Mo at 2.08 Å and 2 Mn at 2.08 and 2.23 Å. The shortest Mo–Mo distance is 3.07 Å, Mn–Mo 3.32 Å and Mn–Mn 3.69 Å.", "The other values and the later notes are of the crystal, and not of that form.", "The relaxed crystal is itself among the listed phases, one from the Materials Project, and the Materials Project or the COD lists a sample in its space group.", "Occupations of the d shells' natural orbitals, out of 1 for each spin, with U = 1.7 eV on Mn and 2.7 eV on Mo: Mn1, majority 1.00 × 2, 0.98 × 3 and minority 0.08 × 2, 0.07, 0.03 × 2; Mn2, majority 0.99 × 3, 0.98 × 2 and minority 0.09 × 2, 0.03, 0.02 × 2; Mo, majority 0.62, 0.57, 0.36, 0.32, 0.30 and minority 0.62, 0.56, 0.35, 0.32, 0.28.", "The band gap is direct, at M.", "A U works against bonds between atoms of Mo or W, and favours moments in their place. In our tests on real crystals that kept such bonds, the U raised the energies above the hull of four oxides of the type A₂Mo₃O₈ by 90 to 125 meV per atom, but those of two other oxides by under 40. There are such bonds in this crystal, whose energy above the hull may therefore be much too high, unless the competing phases have them too."]}, "run_times": {"relaxation_and_ground_state": ["Our DFT code, r²SCAN+U single point, 18 runs (spin-polarised): from 18 s (26 atoms, 48 k-points, light settings) to 6.2 min (52 atoms, 60 k-points) on 4 vCPUs, summing to 24 min.", "Our DFT code, r²SCAN+U single point, 37 runs (spin-polarised): from 10 s (26 atoms, 75 k-points, light settings) to 94 s (52 atoms, 72 k-points, light settings) on 16 vCPUs (AMD EPYC), summing to 25 min.", "Our DFT code, r²SCAN+U search for the lowest filling of the orbitals, 3 runs (spin-polarised, light settings): from 1.8 min (52 atoms, 4 k-points) to 8.3 min (26 atoms, 12 k-points) on 4 vCPUs (Intel Xeon), summing to 13 min.", "Our DFT code, r²SCAN+U relaxation, 5 runs (spin-polarised): from 32 s (26 atoms, 48 k-points, 5 steps) to 2.3 min (52 atoms, 16 k-points, 7 steps) on 4 vCPUs, summing to 5.7 min.", "Our DFT code, r²SCAN+U relaxation, 6 runs (spin-polarised): from 22 s (26 atoms, 48 k-points, 7 steps) to 4.8 min (52 atoms, 16 k-points, 6 steps) on 16 vCPUs, summing to 10 min.", "Our DFT code, r²SCAN+U single point with band energies, 2 runs (26 atoms, 192 k-points, spin-polarised): 1.9 min (bands at 34 k-points) and 2.3 min (bands at 46 k-points) on 4 vCPUs.", "Together these used 13 vCPU-hours."]}}